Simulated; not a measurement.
{"material": "amorphous SiO₂/largely crystalline HfO₂ with an oxide layer of 75% Na and 25% Mo", "family": "dipole layers between amorphous silica and largely crystalline hafnia", "design": {"dopant": "Na", "codopant": "Mo", "share": 25}, "added_cations_1e14_per_cm2": {"Mo": 1.81, "Na": 5.44}, "method": "Learned potentials made this structure. NEP89 quenched the two films, and PET-MAD relaxed them, and then, with every mass set to 25 u, melted the middle of the stack at 5000 K, held it at 3200 K for 4.5 ps, cooled it to 1400 K in 9 ps and then to 100 K, and relaxed it. r²SCAN at 500 eV (PAW, Γ point, dipole correction) then relaxed it for up to 12 steps, towards 0.12 eV/Å. Atoms tagged 0 stayed where the potentials put them, and those tagged 2 moved as one body. The undoped stacks' and crystalline oxides' values were calculated beforehand in the DFT code, with the same PAW files. A threshold shift is the vacuum step of a blank, which is the same stack with a layer of HfO₂, less this stack's.", "check_against_measurements": "This method missed its check: for six elements, differences between mean shifts were 0.32 V off, where 0.25 was allowed and predicting no change gives 0.44. That supports a large change's direction, and not its size. The other quantities are unchecked. No measured shift was compared for Mo. No measured shift was compared for Na.", "limits": "There is no silicon channel, gate metal or fixed charge, and the layer was put at the interface by hand. The potentials have no explicit long-range electrostatics. PET-MAD's energies favour large dipoles more than r²SCAN's do, so it probably exaggerates differences between layers. The slab's free faces can set its gap. The melt's height is fixed by an assumed volume for each oxide, which the added thickness mostly repeats.", "note": "This is one small glass. Its step scatters from glass to glass by 0.6 to 1.2 V, depending on the layer, so only the mean of many is a prediction. A state's shares are as the DFT code divides it among the atoms, and another division would give other shares.", "zero_of_the_shifts": "The blank only adds HfO₂ to HfO₂, which should shift nothing, yet its vacuum step lies 0.26 ± 0.05 V from that of the stack with no layer, for an unknown cause. So the zero of these shifts is unsure by about that much, and those from the blank were mostly more negative than the measured ones.", "threshold_shift_of_all_cells_V": {"mean": -1.388, "standard_error": 0.07, "cells": 127, "mean_from_the_stack_with_no_layer": -1.122}, "r2SCAN": {"vacuum_step_hafnia_less_silica_eV": 0.079, "slab_gap_eV": 3.274, "highest_filled_state_shares": {"Si": 0.0, "O": 0.92, "Hf": 0.05, "Na": 0.03, "Mo": 0.0}, "lowest_empty_state_shares": {"Si": 0.0, "O": 0.39, "Hf": 0.03, "Na": 0.02, "Mo": 0.56}, "threshold_shift_V": -2.171, "largest_force_left_eV_per_angstrom": 0.087, "dopants": {"Mo": {"effective_coordination_number": 3.94, "oxygen_bond_angstrom": 1.775, "share_of_its_oxygens_on_Si": 0.0, "share_of_its_oxygens_on_Hf": 0.5}, "Na": {"effective_coordination_number": 3.4, "oxygen_bond_angstrom": 2.337, "share_of_its_oxygens_on_Si": 0.24, "share_of_its_oxygens_on_Hf": 0.53}}, "Si_O_Si_bridges": 47, "oxygens_on_one_Si": 2, "O_O_bonds": 0}, "structure_from_the_learned_potentials": {"cell_angstrom": [10.5, 10.5, 29.0], "elements": "Si O Si Si Si O O O O Si O O Si O O O O O Si O O Si O O Si Si O Si O Si O O O O Si O O Si O Si O O O Si Si O Si Si Si O Si O O O Si O O O O O O O O Si O O O O O Si O O O Hf Hf Hf Hf Hf Hf O Hf O Hf O O O O O Hf Hf O O O O Hf O O O Hf O O O O O Hf O O O O Hf Hf Hf Hf O O O O O O O O Hf O Hf O O O Hf O O O O Hf O O O O Hf O Hf O O Hf O Na O O Na O O O O O Mo Na Na O Mo Na O Na", "tags": "11110110001110111110001100100110001001000111100100111100011001000011011112122121111121212221122221111212121121221211221111211221112211222222122211111111111111111", "positions_angstrom": [[9.224, 8.698, 11.782], [8.591, 10.16, 11.772], [6.546, 7.696, 11.99], [2.182, 7.06, 9.465], [8.864, 7.868, 6.437], [10.09, 1.863, 12.227], [1.242, 5.781, 9.796], [5.533, 2.681, 6.775], [7.373, 4.471, 6.135], [2.384, 2.802, 8.99], [2.881, 9.644, 12.579], [9.474, 4.306, 10.403], [5.003, 4.995, 11.914], [10.433, 10.126, 8.666], [4.474, 10.018, 10.515], [8.814, 1.343, 9.849], [9.292, 7.989, 10.306], [3.171, 1.638, 9.783], [7.97, 7.468, 9.491], [9.747, 3.645, 5.486], [7.304, 3.575, 8.579], [9.928, 2.061, 5.866], [5.99, 6.207, 12.384], [0.264, 8.849, 12.312], [4.35, 5.27, 8.895], [6.373, 3.944, 7.285], [2.291, 8.0, 10.752], [0.784, 9.171, 7.653], [3.167, 4.187, 8.775], [2.038, 5.525, 13.143], [0.892, 4.826, 12.156], [6.188, 0.344, 5.756], [8.029, 0.079, 7.601], [1.421, 7.861, 8.339], [0.591, 4.528, 10.578], [2.064, 2.247, 7.527], [4.922, 0.519, 8.108], [5.928, 2.065, 11.902], [10.311, 8.581, 6.516], [8.949, 4.845, 6.267], [3.718, 6.763, 8.974], [1.976, 7.144, 13.186], [8.076, 7.819, 12.59], [8.499, 4.563, 9.112], [4.582, 0.863, 9.63], [1.906, 10.106, 6.97], [2.13, 1.106, 6.394], [8.862, 1.24, 11.488], [5.07, 1.144, 6.608], [5.334, 5.141, 7.626], [4.459, 9.936, 12.135], [5.467, 8.757, 12.599], [5.671, 1.851, 10.314], [7.728, 5.886, 9.585], [7.746, 10.481, 5.996], [3.649, 1.097, 5.81], [9.071, 6.394, 5.762], [5.063, 4.97, 10.31], [5.506, 3.539, 12.439], [9.815, 1.931, 7.495], [0.899, 1.515, 5.395], [5.023, 0.898, 12.67], [9.45, 4.824, 7.824], [9.256, 0.728, 8.434], [8.181, 7.773, 7.922], [7.981, 8.925, 5.556], [3.506, 5.162, 12.512], [7.518, 1.979, 12.135], [8.751, 1.072, 5.278], [1.832, 8.412, 12.224], [6.692, 8.003, 10.376], [1.172, 3.151, 9.984], [1.731, 6.343, 20.019], [7.072, 9.149, 23.292], [5.087, 7.467, 18.439], [8.822, 6.565, 22.193], [5.319, 1.313, 22.191], [3.555, 4.718, 19.582], [5.32, 6.562, 22.195], [5.488, 9.088, 19.619], [5.532, 2.538, 17.929], [5.863, 8.472, 16.699], [6.956, 10.422, 19.589], [9.306, 3.92, 15.194], [1.818, 10.444, 23.662], [8.539, 7.237, 16.036], [0.075, 5.156, 21.714], [5.565, 2.97, 16.081], [0.071, 9.152, 23.293], [1.82, 6.563, 22.198], [0.067, 10.406, 21.709], [3.308, 8.64, 18.623], [1.847, 0.906, 19.941], [3.568, 10.401, 21.707], [0.071, 3.9, 23.295], [7.071, 2.426, 21.903], [1.818, 2.75, 23.719], [7.393, 3.814, 17.996], [8.761, 2.48, 18.642], [1.963, 8.23, 16.25], [8.866, 3.769, 20.108], [8.822, 8.001, 23.72], [0.473, 8.666, 18.865], [5.32, 10.442, 23.664], [7.125, 5.17, 19.544], [0.071, 7.682, 21.903], [7.232, 1.257, 18.09], [1.663, 3.781, 19.72], [8.818, 10.442, 23.668], [3.802, 10.458, 19.307], [8.822, 1.314, 22.193], [3.571, 9.149, 23.291], [1.784, 7.357, 18.195], [1.82, 8.003, 23.722], [5.354, 1.157, 20.123], [3.494, 3.094, 18.18], [7.072, 10.399, 21.707], [3.57, 7.676, 21.906], [5.253, 6.334, 20.115], [5.411, 3.917, 19.56], [0.849, 0.063, 14.976], [1.58, 2.391, 18.169], [0.07, 2.434, 21.9], [0.092, 10.379, 19.569], [0.474, 5.944, 17.605], [7.071, 7.676, 21.904], [8.817, 5.192, 23.665], [0.367, 4.509, 16.075], [8.875, 6.3, 20.047], [6.811, 6.501, 18.064], [5.32, 2.75, 23.717], [3.566, 5.149, 21.711], [10.477, 5.079, 19.587], [3.615, 10.33, 15.088], [7.068, 5.15, 21.709], [3.569, 2.427, 21.904], [5.318, 5.191, 23.667], [3.569, 3.898, 23.295], [8.822, 2.75, 23.721], [1.818, 1.315, 22.189], [10.292, 1.152, 18.047], [5.321, 8.001, 23.718], [7.07, 3.898, 23.293], [1.82, 5.193, 23.674], [1.418, 1.036, 12.993], [3.564, 6.072, 18.04], [8.006, 9.939, 15.78], [3.548, 3.637, 15.591], [4.747, 0.629, 17.759], [2.216, 0.388, 17.54], [1.508, 2.896, 16.24], [1.788, 5.004, 14.618], [8.811, 0.894, 20.113], [2.171, 9.988, 15.963], [5.726, 0.394, 15.698], [9.19, 3.806, 12.983], [8.163, 9.124, 18.479], [7.688, 8.535, 16.779], [7.263, 4.744, 15.992], [10.312, 3.647, 17.971], [9.502, 1.268, 15.514]]}, "structure_after_r2SCAN": {"cell_angstrom": [10.5, 10.5, 29.0], "elements": "Si O Si Si Si O O O O Si O O Si O O O O O Si O O Si O O Si Si O Si O Si O O O O Si O O Si O Si O O O Si Si O Si Si Si O Si O O O Si O O O O O O O O Si O O O O O Si O O O Hf Hf Hf Hf Hf Hf O Hf O Hf O O O O O Hf Hf O O O O Hf O O O Hf O O O O O Hf O O O O Hf Hf Hf Hf O O O O O O O O Hf O Hf O O O Hf O O O O Hf O O O O Hf O Hf O O Hf O Na O O Na O O O O O Mo Na Na O Mo Na O Na", "tags": "11110110001110111110001100100110001001000111100100111100011001000011011112122121111121212221122221111212121121221211221111211221112211222222122211111111111111111", "positions_angstrom": [[9.25, 8.623, 11.79], [8.606, 10.081, 11.741], [6.568, 7.643, 11.964], [2.175, 7.05, 9.473], [8.864, 7.868, 6.437], [10.188, 1.708, 12.205], [1.232, 5.767, 9.788], [5.533, 2.681, 6.775], [7.373, 4.471, 6.135], [2.384, 2.802, 8.99], [2.895, 9.591, 12.589], [9.483, 4.28, 10.402], [5.052, 4.936, 11.856], [10.433, 10.126, 8.666], [4.454, 9.995, 10.523], [8.823, 1.324, 9.855], [9.328, 7.934, 10.301], [3.207, 1.659, 9.776], [7.997, 7.445, 9.49], [9.747, 3.645, 5.486], [7.304, 3.575, 8.579], [9.928, 2.061, 5.866], [6.016, 6.153, 12.337], [0.269, 8.747, 12.358], [4.35, 5.27, 8.895], [6.373, 3.944, 7.285], [2.277, 7.955, 10.781], [0.784, 9.171, 7.653], [3.167, 4.187, 8.775], [2.126, 5.439, 13.121], [0.914, 4.787, 12.167], [6.188, 0.344, 5.756], [8.029, 0.079, 7.601], [1.421, 7.861, 8.339], [0.594, 4.514, 10.587], [2.064, 2.247, 7.527], [4.922, 0.519, 8.108], [5.982, 1.999, 11.911], [10.311, 8.581, 6.516], [8.949, 4.845, 6.267], [3.718, 6.763, 8.974], [2.03, 7.061, 13.216], [8.092, 7.748, 12.579], [8.51, 4.544, 9.12], [4.594, 0.84, 9.646], [1.906, 10.106, 6.97], [2.13, 1.106, 6.394], [8.91, 1.16, 11.492], [5.07, 1.144, 6.608], [5.334, 5.141, 7.626], [4.471, 9.888, 12.153], [5.495, 8.703, 12.562], [5.724, 1.787, 10.321], [7.743, 5.869, 9.579], [7.746, 10.481, 5.996], [3.649, 1.097, 5.81], [9.071, 6.394, 5.762], [5.133, 4.919, 10.254], [5.547, 3.488, 12.412], [9.815, 1.931, 7.495], [0.899, 1.515, 5.395], [5.054, 0.848, 12.665], [9.45, 4.824, 7.824], [9.256, 0.728, 8.434], [8.181, 7.773, 7.922], [7.981, 8.925, 5.556], [3.527, 5.126, 12.343], [7.575, 1.908, 12.15], [8.751, 1.072, 5.278], [1.848, 8.349, 12.272], [6.72, 7.988, 10.357], [1.168, 3.141, 9.972], [2.537, 5.726, 20.067], [7.877, 8.514, 23.346], [5.829, 6.842, 18.486], [9.627, 5.93, 22.247], [6.124, 0.678, 22.245], [4.319, 4.11, 19.634], [6.125, 5.927, 22.248], [6.264, 8.463, 19.643], [6.316, 1.94, 17.973], [6.518, 7.73, 16.665], [7.768, 9.773, 19.621], [9.911, 3.266, 15.363], [2.624, 9.809, 23.716], [9.208, 6.474, 15.999], [0.88, 4.521, 21.768], [6.299, 2.474, 16.155], [0.876, 8.516, 23.347], [2.625, 5.928, 22.252], [0.872, 9.77, 21.763], [4.072, 8.06, 18.604], [2.696, 0.293, 19.956], [4.374, 9.765, 21.761], [0.876, 3.264, 23.349], [7.877, 1.791, 21.957], [2.623, 2.114, 23.772], [8.165, 3.19, 18.091], [9.547, 1.872, 18.722], [2.498, 7.702, 16.337], [9.656, 3.136, 20.196], [9.627, 7.365, 23.774], [1.246, 8.081, 19.009], [6.125, 9.806, 23.718], [7.89, 4.551, 19.61], [0.877, 7.047, 21.957], [8.029, 0.625, 18.123], [2.438, 3.162, 19.738], [9.624, 9.807, 23.722], [4.615, 9.839, 19.374], [9.627, 0.679, 22.247], [4.376, 8.514, 23.345], [2.527, 6.786, 18.269], [2.625, 7.368, 23.776], [6.187, 0.51, 20.16], [4.282, 2.522, 18.214], [7.878, 9.764, 21.761], [4.375, 7.04, 21.96], [6.024, 5.713, 20.154], [6.176, 3.292, 19.628], [1.424, -0.413, 15.011], [2.365, 1.861, 18.114], [0.875, 1.798, 21.954], [0.94, 9.823, 19.646], [1.171, 5.401, 17.708], [7.876, 7.041, 21.958], [9.622, 4.556, 23.719], [0.956, 4.021, 16.145], [9.646, 5.676, 20.096], [7.55, 5.854, 18.085], [6.126, 2.114, 23.771], [4.372, 4.513, 21.765], [11.253, 4.468, 19.655], [4.21, 9.607, 14.981], [7.873, 4.515, 21.763], [4.375, 1.791, 21.958], [6.124, 4.556, 23.721], [4.374, 3.263, 23.349], [9.627, 2.115, 23.774], [2.623, 0.68, 22.243], [11.098, 0.569, 18.099], [6.126, 7.366, 23.772], [7.876, 3.262, 23.347], [2.625, 4.557, 23.728], [1.5, 1.041, 13.241], [4.307, 5.457, 18.053], [8.615, 9.175, 15.708], [4.352, 3.497, 15.902], [5.496, 0.037, 17.803], [2.972, -0.108, 17.426], [2.318, 2.579, 16.24], [2.033, 4.801, 14.56], [9.609, 0.246, 20.15], [2.773, 9.426, 15.924], [6.295, -0.335, 15.719], [9.432, 3.53, 13.234], [8.827, 8.434, 18.399], [8.346, 7.788, 16.74], [7.963, 4.272, 16.185], [11.058, 3.064, 18.026], [9.948, 0.528, 15.777]]}, "run_times": ["melt and quench of 2 cells with the learned potential PET-MAD, 64 runs (161 atoms): 1,928 to 7,036 s each on 4 vCPUs (AMD EPYC, Intel Xeon).", "r²SCAN relaxation, 127 runs (161 atoms): 103 to 718 s each on 16 vCPUs (AMD EPYC, Intel Xeon).", "HSE06 single point, 4 runs (161 atoms): 745 to 790 s each on 16 vCPUs (AMD EPYC, Intel Xeon)."]}